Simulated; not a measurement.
{"formula": "Tl", "space_group": "P6_3/mmc", "property": "sound speeds, the Debye temperature, and rough estimates of the thermal conductivity", "method": {"name": "Christoffel's equation for sound, starting from the crystal as relaxed in optB86b-vdW", "program": "VASP 6.6.1", "run_in": "optB86b-vdW", "by_quantity": ["Debye temperature, longitudinal speed of sound, transverse speed of sound: optB86b-vdW, from the elastic constants"], "in_general": "The elastic constants, from strained cells in the ground state's own method, give the speeds and the Debye temperature. Cahill's model gives the conductivity of a glass, and Slack's formula a rough one for the crystal, with no scattering calculated and the anharmonicity guessed from Poisson's ratio. In our test on 51 measured crystals, with r²SCAN's elastic constants, Slack's was typically off by a factor of 2.6, either way. The ground state's own program gives the stresses. Our own scripts fit the elastic constants to them, and apply the published formulas."}, "structure": {"cell": {"a": 3.512, "c": 5.558}, "sites": [["Tl", "2c", "1/3", "2/3", 0.25]], "relaxed_in": "optB86b-vdW", "starting_structure": "a measured one from the Crystallography Open Database"}, "values": {"longitudinal_sound_speed_of_a_polycrystal_in_km/s": 1.93, "shear_sound_speed_of_a_polycrystal_in_km/s": 0.78, "Debye_mean_of_the_sound_speeds_in_km/s": 0.87, "highest_sound_speed_in_any_direction_in_km/s": 2.2, "lowest_sound_speed_in_any_direction_in_km/s": 0.62, "acoustic_impedance_of_a_polycrystal_in_MRayl": 22.0, "Debye_temperature_from_the_elastic_constants_in_K": 83, "least_lattice_thermal_conductivity_at_300_K_by_Cahill's_model_in_W/(m_K)": 0.2, "lattice_thermal_conductivity_at_300_K_by_Slack's_formula_in_W/(m_K)": null}, "notes_on_the_results": {"notes": ["Sound, from the elastic constants by VASP's optB86b-vdW: in a polycrystal 1.93 km/s lengthwise and 0.78 in shear, from a bulk modulus of 33.1 GPa, a shear modulus of 7.0 GPa and a density of 11.43 g/cm³. Its acoustic impedance is 22.0 MRayl.", "The three waves' speeds in km/s are 1.86, 0.85 and 0.62 along a; 2.20, 0.85 and 0.85 along c. Over all directions they range from 0.62 to 2.20.", "Debye temperature: 83 K, from a mean speed of 0.87 km/s, which is over the single crystal's directions and weights the slowest waves most.", "Cahill's model gives 0.20 W/(m K) at 300 K for the conductivity that its lattice would have as a glass, which is roughly the least that it could have.", "In optB86b-vdW it is a metal, whose electrons carry and scatter heat, so Slack's estimate is left out."]}, "run_times": {"this_calculation": ["The learned potential PET-OMat, finite-difference Hessian to precondition DFT's relaxation, 4 runs (2 atoms): 1 to 14 s each on 4 vCPUs (AMD EPYC), summing to 28 s.", "VASP, optB86b-vdW relaxation in a fixed cell for the elastic constants, 4 runs (2 atoms, 7,935 k-points): from 67 s (1 step) to 9.2 min (3 steps) on 16 vCPUs, summing to 20 min.", "Together these used 5.3 vCPU-hours."]}}